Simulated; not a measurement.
{"property": "migration barrier, by several methods", "host": "ZnSe", "host_structure": "zinc-blende", "defect": "interstitial Br", "charge": -1, "unpaired_electrons": 0, "definition": "The highest point of the lowest path that was found on which the guest can travel without end in at least one direction, counted from the defect's lowest form (a form is a relaxed local minimum), at a fixed charge and spin. As for diffusion in equilibrium, the path needn't pass through that form, though a guest that starts there has to get out of it first. The guest may take a host atom's site while that atom stays beside it (within 3.3 Å for the lowest form, unless the path has a lower one, and about 4.7 Å on the way, or 0.3 Å more in the larger cell). It leaves out the energy to form the defect, and any trapping at others. That path is r²SCAN's, for travel in all three dimensions. A rough first look in r²SCAN tried the charges +1 and −1. This one was taken as the lowest of those over part of the gap. It needn't be the stable one at a given Fermi level.", "in_every_method": "The structures are r²SCAN's, in fixed supercells on the host's r²SCAN lattice, and the other methods' values are at those. A method shares the doubts of those that it builds on. There is no zero-point, thermal or spin–orbit term, and the two functionals have no added dispersion term. The values are for supercells with no spin polarisation, and a state with opposite moments on two parts of the defect can be lower. A charged cell has a uniform background, and no correction, which would nearly cancel in a barrier.", "check_against_measurements": "Only the two functionals were set against measurements of anything like this defect. The search can miss a lower form or path, which no later method would mend, and a measured barrier can include trapping or be along a harder direction.", "methods": [{"method": "r²SCAN", "program": "dft", "how": "Plane-wave PAW DFT, on the host's r²SCAN lattice, with the supercell fixed and all atoms free. Forms were relaxed from many starts and joined by climbing-image elastic bands, in r²SCAN at 420 eV, in 64 sites with 2×2×2 k-points. The search then went on from its low forms and hops in 128 sites with one mean-value k-point. In all it took 92 relaxations and 60 bands in r²SCAN. r²SCAN's barrier is from single points on the deciding structures, at 520 eV with 2×2×2 k-points. Those runs were made earlier, and aren't among the times below.", "known_error": "It missed 10 loosely measured barriers of interstitials, most in nitrides, by 0.43 eV on average (at worst 1.15 too low).", "barrier_eV": 0.32}, {"method": "HSE06", "program": "dft", "how": "r²SCAN's value, plus the change from r²SCAN to HSE06 in self-consistent single points, in 64 sites at 520 eV with 2×2×2 k-points.", "known_error": "With its own structures it did about as well as r²SCAN on those.", "barrier_eV": 0.3}, {"method": "RPA+ on r²SCAN's orbitals", "program": "dft", "how": "r²SCAN's value, plus the change from r²SCAN to exact exchange with random-phase correlation and a local short-range correction, evaluated once on r²SCAN's orbitals. That is for the whole cell of 64 sites at 500 eV, without the cores' correlation, at the one k-point (½, ½, 0).", "known_error": "It wasn't checked on this sort of defect, and was no nearer than r²SCAN to other guests' measured barriers. Another k-point moved its change by up to 0.24 eV in a test with a small gap, and by 0.03 or less in four others.", "barrier_eV": 0.25, "each_run_with_its_scf": ["29.7 minutes on 32 vCPUs, with 25 GiB", "46.1 minutes on 32 vCPUs, with 25 GiB"]}, {"method": "RPA+ on HSE06's orbitals", "program": "dft", "how": "HSE06's value, plus the change from HSE06 to exact exchange with random-phase correlation and a local short-range correction, evaluated once on HSE06's orbitals. That is for the whole cell of 64 sites at 500 eV, without the cores' correlation, at the one k-point (½, ½, 0).", "known_error": "It wasn't checked on this sort of defect, and was no nearer than r²SCAN to other guests' measured barriers. Other k-points moved its change by up to 0.05 eV in five hops in Si and Ge.", "barrier_eV": 0.25, "each_run_with_its_scf": ["44.5 minutes on 32 vCPUs, with 33 GiB", "44.0 minutes on 32 vCPUs, with 33 GiB"]}, {"method": "CCSD(T) embedded in RPA+", "program": "dft", "how": "The value in RPA+ on HSE06's orbitals, plus the change when coupled cluster with singles, doubles and perturbative triples replaces it for a region around the defect, in the same cell and at the same k-point. It keeps about 8 to 11 virtual natural orbitals for each occupied one, with an MP2 correction for more. The rest of the crystal stays in RPA+.", "known_error": "It wasn't checked on this sort of defect, and was no nearer than r²SCAN to other guests' measured barriers. A larger region or more virtual orbitals moved it by up to 0.03 eV in five simple closed-shell hops.", "why_null": "It wasn't run, since a region of whole shells, with all the nearest neighbours of the atoms that change, would have over about 48 occupied orbitals, the limit that was set for these machines' memory.", "barrier_eV": null}], "structures": {"about": "r²SCAN's places in the smaller cell, in Å, of the atoms near the change, at the minimum and then at the saddle, where like atoms are paired by nearness. The saddle needn't lie beside the minimum, so the arrows needn't show a single hop, and an atom's periodic image may be nearer to the guest than the place that is shown.", "unit_cell_ang": [[5.666, 0.0, 0.0], [0.0, 5.666, 0.0], [0.0, 0.0, 5.666]], "supercell_ang": [[0.0, -11.332, 0.0], [-11.332, 0.0, 0.0], [0.0, 0.0, -11.332]], "atoms": ["Br 0.00 0.00 0.00 → -0.73 -0.37 2.03", "Zn -1.44 -1.44 1.43 → -1.96 -1.90 0.85", "Se 0.01 -0.01 3.09 → 1.05 0.94 3.88", "Zn 1.45 -1.45 4.33 → 1.55 -1.32 4.37", "Zn -1.44 1.44 4.32 → -1.26 1.47 4.30", "Zn 1.44 1.43 1.44 → 1.48 1.47 1.57", "Se -2.85 -2.85 2.85 → -2.96 -2.97 2.79", "Se 0.00 -3.09 -0.01 → -0.03 -2.99 -0.15", "Se -3.10 0.00 -0.01 → -3.08 -0.03 -0.25", "Zn -1.44 1.44 -1.44 → -1.42 1.36 -1.41", "Zn 1.44 -1.44 -1.45 → 1.37 -1.41 -1.40", "Se 2.89 0.00 5.66 → 3.08 -0.05 5.90", "Se 0.00 2.88 5.66 → -0.02 3.05 5.87", "Se 2.86 2.85 2.85 → 3.04 3.05 2.81", "Se 0.01 3.09 -0.01 → 0.01 2.77 0.03", "Se 0.00 0.00 -3.10 → 0.01 0.00 -2.87", "Se 3.10 0.00 -0.01 → 2.78 0.01 0.04", "Zn 1.45 1.44 7.00 → 1.46 1.44 7.04", "Zn 4.26 1.42 4.25 → 4.22 1.44 4.29"]}, "run_times": ["r²SCAN single point, in the DFT code, 2 runs (65 atoms): 33 to 37 s each on 16 vCPUs (AMD EPYC).", "HSE06 single point, in the DFT code, 2 runs (65 atoms): 157 to 192 s each on 16 vCPUs (AMD EPYC).", "RPA+ single point on r²SCAN's orbitals, in the DFT code, 2 runs (65 atoms): 1,783 to 2,770 s each on 32 vCPUs (AMD EPYC, Intel Xeon).", "RPA+ single point on HSE06's orbitals, in the DFT code, 2 runs (65 atoms): 2,643 to 2,673 s each on 32 vCPUs (AMD EPYC)."]}